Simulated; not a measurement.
{"formula": "LaMnSbO6", "space_group": "P312", "property": "band gap and magnetic moments under pressure", "method": {"name": "r²SCAN+U (U = 1.7 eV on Mn), from cells of slightly less and more volume with the shape and atoms relaxed, at 0 K", "program": "dft", "known_error": "In our tests of r²SCAN on nine mostly stiff crystals without moments, the gap's dE/d ln V was on average 1.0 eV from the measured one and its dE/dP 7 meV per GPa, though a soft crystal's error per GPa can be many times that, and those tests say nothing of a magnet's slopes."}, "notes": ["The slopes leave out spin–orbit coupling, which can change them.", "The remaining notes are on the crystal's structure and ground state.", "In our tests on oxides, the gap in r²SCAN with a U missed measured ones by 0.5 eV on average, and was about as often too wide as too narrow.", "r²SCAN+U can choose the wrong magnetic order, or give one to a crystal that really has none."], "structure": {"cell": {"a": 5.13, "c": 5.225}, "sites": [["La", "1a", 0, 0, 0], ["Mn", "1d", "1/3", "2/3", 0.5], ["Sb", "1f", "2/3", "1/3", 0.5], ["O", "6l", 0.0107, 0.379, 0.2926]], "relaxed_in": "r²SCAN+U (U = 1.7 eV on Mn)", "starting_structure": "a calculated one, made by putting other elements into a structure from the Materials Project or the Crystallography Open Database and relaxing it with the learned potential PET-OMat"}, "values": {"gap_slope_with_pressure_meV_per_GPa": 28.3, "gap_slope_with_log_volume_eV": -4.15, "least_direct_gap_slope_with_log_volume_eV": -4.27, "log_moment_slope_with_log_volume": 0.37, "hydrostatic_bulk_modulus_GPa": 147}, "ground_state": {"method": "r²SCAN+U", "program": "dft", "energy_above_hull_meV_per_atom": 0, "band_gap_eV": 3.01, "band_gap_with_spin_orbit_eV": 3.0, "magnetic_order": "antiferromagnetic"}, "notes_on_the_results": {"notes": ["With 2% less and more volume (steps of 0.02 in ln V), and the shape and atoms relaxed, in the same magnetic order, the pressure changes by +3.06 and −2.81 GPa, which is a bulk modulus of 147 GPa. Each 1% of volume changes a by 0.24% and c by 0.52%.", "The r²SCAN+U gap changes by +83 meV when squeezed and by −83 meV when stretched, so dE/d ln V is −4.15 eV and dE/dP is 28.3 meV per GPa.", "The least direct gap changes by +85 meV when squeezed and by −85 meV when stretched, so its dE/d ln V is −4.27 eV and its dE/dP is 29.1 meV per GPa.", "The integral of the spin density's size, which is 0.38 μB per atom, changes by −0.72% when squeezed and by +0.75% when stretched, so d ln m/d ln V is 0.37."]}, "run_times": {"this_property": ["r²SCAN+U relaxation in a fixed cell, 7 runs (18 atoms, 192 k-points, spin-polarised): from 34 s (2 steps) to 66 s (4 steps) on 16 vCPUs (AMD EPYC), summing to 5.6 min.", "r²SCAN+U single point with band energies, 3 runs (18 atoms, 192 k-points, spin-polarised): from 24 s to 33 s (both of those: bands at 64 k-points) on 16 vCPUs (AMD EPYC), summing to 88 s.", "Together these used 1.9 vCPU-hours."]}}